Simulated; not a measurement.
{"series": "on several surfaces: first SiH₂(NHtBu)₂ binds at X–H and loses NHtBu as tBuNH₂; and in this step the radical H takes a hydrogen from the grafted group's central atom", "what_changes": "the surface", "about": "These values are gathered from the members' own records, and the series may have further members that aren't given here. A pair of members is compared in the methods that have both. The methods disagree on it if two put it in opposite orders, each by more than any stated margin, and it's otherwise too close to tell if one is within that margin. Signs are counted likewise. A percentage is null where the mean size is within the margin. Agreement between methods doesn't show that they're right.", "quantities": [{"quantity": "the largest rise on the whole way from the reactants to the products, any desorption included, in eV", "methods_and_checks": ["Plane-wave PAW DFT on slabs in VASP 6.6.1, with no zero-point terms. A learned potential proposed the structures, r²SCAN+rVV10 converged them, and any other method is a single point on those. This sort of step hasn't been checked against measurements. Where 17 of our saddles' energies from the gas were set against experiments, mostly for small molecules on silicon and metals, r²SCAN+rVV10 was off by 0.38 eV on average (70% of their mean size), and too low in 16. On the same structures the error was 0.30 eV (55%) in rev-vdW-DF2, 0.28 eV (51%) in RPBE. These checks, and any counts of repeated searches, are from calculations in our DFT code, another code. On our DFT code's structures for 81 cases, VASP's barriers and energies differed from that code's by a mean 0.016 eV in r²SCAN+rVV10 (1.4% of their mean size), by 0.009 eV or less in HSE06-D3(BJ) and RPBE (under 1%), and by 0.031 eV in rev-vdW-DF2 (3%). In the 38 quickest of 64 cases that were repeated whole, r²SCAN+rVV10's values differed by a median 0.013 eV (1%). But three of those searches ended with another path or site, and had values up to fourfold, or 1.5 eV, apart. RPBE has no dispersion term, so can put a state that dispersion binds, as it does a large adsorbed molecule, far too high. The methods' agreement is therefore also counted without it. A value “on a cluster” is a hybrid's on the slab, corrected to the named method on a cluster that is cut from it, and so isn't independent of that hybrid's."], "members": [{"member": "α-cristobalite SiO₂(101) with 4.9 single silanols per nm²", "note": "No saddle was found. Its radical was aimed by rule, with no wider search.", "r²SCAN+rVV10": 0.06, "CCSD(T) on a cluster": 0.06, "HSE06-D3(BJ)": 0.08, "rev-vdW-DF2": 0.06, "RPBE": 0.0, "ωB97M-V on a cluster": 0.06}, {"member": "β-Si₃N₄(0001) with 6.0 NH₂ and 6.0 NH per nm²", "note": "Its radical was aimed by rule, with no wider search.", "r²SCAN+rVV10": 0.05, "CCSD(T) on a cluster": 0.06, "HSE06-D3(BJ)": 0.07, "rev-vdW-DF2": 0.06, "RPBE": 0.11, "ωB97M-V on a cluster": 0.08}], "agreement": {"margin": 0.03, "all methods but CCSD(T) on a cluster and RPBE and ωB97M-V on a cluster": {"on_each_member's_sign": {"agree": 2, "disagree": 0}, "on_each_pair's_order": {"agree": 0, "disagree": 0, "too_close_to_tell": 1}}, "all methods": {"on_each_member's_sign": {"agree": 1, "disagree": 0, "too_close_to_tell": 1}, "on_each_pair's_order": {"agree": 0, "disagree": 0, "too_close_to_tell": 1}}, "HSE06-D3(BJ) against r²SCAN+rVV10": {"on_each_member's_sign": {"agree": 2, "disagree": 0}, "on_each_pair's_order": {"agree": 0, "disagree": 0, "too_close_to_tell": 1}, "mean_difference": 0.02, "mean_absolute_difference_as_percent_of_the_mean_size": 36.4, "mean_absolute_difference_in_changes_between_members_as_percent_of_their_mean_size": null}, "rev-vdW-DF2 against r²SCAN+rVV10": {"on_each_member's_sign": {"agree": 2, "disagree": 0}, "on_each_pair's_order": {"agree": 0, "disagree": 0, "too_close_to_tell": 1}, "mean_difference": 0.005, "mean_absolute_difference_as_percent_of_the_mean_size": 9.1, "mean_absolute_difference_in_changes_between_members_as_percent_of_their_mean_size": null}, "CCSD(T) on a cluster against r²SCAN+rVV10": {"on_each_member's_sign": {"agree": 2, "disagree": 0}, "on_each_pair's_order": {"agree": 0, "disagree": 0, "too_close_to_tell": 1}, "mean_difference": 0.005, "mean_absolute_difference_as_percent_of_the_mean_size": 9.1, "mean_absolute_difference_in_changes_between_members_as_percent_of_their_mean_size": null}, "RPBE against r²SCAN+rVV10": {"on_each_member's_sign": {"agree": 1, "disagree": 0, "too_close_to_tell": 1}, "on_each_pair's_order": {"agree": 0, "disagree": 0, "too_close_to_tell": 1}, "mean_difference": 0.0, "mean_absolute_difference_as_percent_of_the_mean_size": 109.1, "mean_absolute_difference_in_changes_between_members_as_percent_of_their_mean_size": null}, "ωB97M-V on a cluster against r²SCAN+rVV10": {"on_each_member's_sign": {"agree": 2, "disagree": 0}, "on_each_pair's_order": {"agree": 0, "disagree": 0, "too_close_to_tell": 1}, "mean_difference": 0.015, "mean_absolute_difference_as_percent_of_the_mean_size": 27.3, "mean_absolute_difference_in_changes_between_members_as_percent_of_their_mean_size": null}}}, {"quantity": "the reaction energy, in eV", "methods_and_checks": ["Plane-wave PAW DFT on slabs in VASP 6.6.1, with no zero-point terms. A learned potential proposed the structures, r²SCAN+rVV10 converged them, and any other method is a single point on those. This sort of step hasn't been checked against measurements. Where 17 of our saddles' energies from the gas were set against experiments, mostly for small molecules on silicon and metals, r²SCAN+rVV10 was off by 0.38 eV on average (70% of their mean size), and too low in 16. On the same structures the error was 0.30 eV (55%) in rev-vdW-DF2, 0.28 eV (51%) in RPBE. These checks, and any counts of repeated searches, are from calculations in our DFT code, another code. On our DFT code's structures for 81 cases, VASP's barriers and energies differed from that code's by a mean 0.016 eV in r²SCAN+rVV10 (1.4% of their mean size), by 0.009 eV or less in HSE06-D3(BJ) and RPBE (under 1%), and by 0.031 eV in rev-vdW-DF2 (3%). In the 38 quickest of 64 cases that were repeated whole, r²SCAN+rVV10's values differed by a median 0.013 eV (1%). But three of those searches ended with another path or site, and had values up to fourfold, or 1.5 eV, apart. RPBE has no dispersion term, so can put a state that dispersion binds, as it does a large adsorbed molecule, far too high. The methods' agreement is therefore also counted without it. A value “on a cluster” is a hybrid's on the slab, corrected to the named method on a cluster that is cut from it, and so isn't independent of that hybrid's."], "members": [{"member": "α-cristobalite SiO₂(101) with 4.9 single silanols per nm²", "note": "Its radical was aimed by rule, with no wider search.", "r²SCAN+rVV10": -0.63, "CCSD(T) on a cluster": -0.49, "HSE06-D3(BJ)": -0.53, "rev-vdW-DF2": -0.78, "RPBE": -0.74, "ωB97M-V on a cluster": -0.46}, {"member": "β-Si₃N₄(0001) with 6.0 NH₂ and 6.0 NH per nm²", "note": "Its radical was aimed by rule, with no wider search.", "r²SCAN+rVV10": -0.71, "HSE06-D3(BJ)": -0.61, "rev-vdW-DF2": -0.87, "RPBE": -0.97}], "agreement": {"margin": 0.03, "all methods but CCSD(T) on a cluster and RPBE and ωB97M-V on a cluster": {"on_each_member's_sign": {"agree": 2, "disagree": 0}, "on_each_pair's_order": {"agree": 1, "disagree": 0}}, "all methods": {"on_each_member's_sign": {"agree": 2, "disagree": 0}, "on_each_pair's_order": {"agree": 1, "disagree": 0}}, "HSE06-D3(BJ) against r²SCAN+rVV10": {"on_each_member's_sign": {"agree": 2, "disagree": 0}, "on_each_pair's_order": {"agree": 1, "disagree": 0}, "mean_difference": 0.1, "mean_absolute_difference_as_percent_of_the_mean_size": 14.9, "mean_absolute_difference_in_changes_between_members_as_percent_of_their_mean_size": 0.0}, "rev-vdW-DF2 against r²SCAN+rVV10": {"on_each_member's_sign": {"agree": 2, "disagree": 0}, "on_each_pair's_order": {"agree": 1, "disagree": 0}, "mean_difference": -0.155, "mean_absolute_difference_as_percent_of_the_mean_size": 23.1, "mean_absolute_difference_in_changes_between_members_as_percent_of_their_mean_size": 12.5}, "RPBE against r²SCAN+rVV10": {"on_each_member's_sign": {"agree": 2, "disagree": 0}, "on_each_pair's_order": {"agree": 1, "disagree": 0}, "mean_difference": -0.185, "mean_absolute_difference_as_percent_of_the_mean_size": 27.6, "mean_absolute_difference_in_changes_between_members_as_percent_of_their_mean_size": 187.5}}}]}